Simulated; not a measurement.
{"formula": "Pd6AgAs", "space_group": "C2/m", "property": "electric field gradients and quadrupole couplings", "method": {"name": "r²SCAN", "program": "dft", "known_error": "In our tests on 74 crystals, 83 quadrupole couplings of various elements lay typically 10% from the measured ones, and within 25% four times in five, though small ones can be far off."}, "notes": ["The gradients are for atoms at rest. Vzz is the tensor's principal value of largest size. A coupling is the size of eQVzz/h, for the isotope's tabulated quadrupole moment Q (Stone, IAEA, INDC(NDS)-0833, 2021). A site's number counts its element's sites in the structure's order."], "caution": "Some of these results are doubtful; see the notes after them.", "values": {"sites": {"Pd1": {"Vzz_1e21_V_per_m2": null}, "Pd2": {"Vzz_1e21_V_per_m2": null}, "Pd3": {"Vzz_1e21_V_per_m2": null}, "Ag": {"Vzz_1e21_V_per_m2": -2.27, "asymmetry": 0.55}, "As": {"Vzz_1e21_V_per_m2": -7.55, "asymmetry": 0.3, "Vzz_axis": "towards a neighbouring Pd", "isotope": "75As", "quadrupole_coupling_size_MHz": 56.8, "highest_NQR_line_MHz": 28.8}}}, "structure": {"cell": {"a": 9.079, "b": 4.318, "c": 6.769, "beta": 111.96}, "sites": [["Pd", "4i", 0.22, 0, 0.3817], ["Pd", "4i", 0.2468, 0, 0.8562], ["Pd", "4i", 0.4812, 0, 0.2733], ["Ag", "2a", 0, 0, 0], ["As", "2c", 0, 0, 0.5]], "relaxed_in": "r²SCAN", "starting_structure": "a calculated one from the Alexandria database"}, "ground_state": {"method": "r²SCAN", "program": "dft", "energy_above_hull_meV_per_atom": 57, "magnetic_order": "none"}, "notes_on_the_results": {"notes": ["In 10²¹ V/m², Vzz comes out as +5.76 (asymmetry 0.03) at Pd1, +4.62 (asymmetry 0.05) at Pd2 and −4.78 (asymmetry 0.34) at Pd3. That isn't given as a value, since it's what is left of large parts that cancel, on which our codes have disagreed.", "By Löwdin's projections, As's p orbital along the axis of Vzz holds 1.13 electrons, and the two across it 1.10 each on average. These counts move charge from anions to cations, so they compare only between sites with like neighbours, and to about 0.03 electron. In our tests an imbalance of under 0.2 electron followed the gradient poorly.", "At Ag, a coarser mesh of k-points may change the gradient by up to a quarter, or by 0.04 × 10²¹ V/m² where it is small."]}, "run_times": {"this_property": ["r²SCAN single point with electric field gradients, 2 runs (8 atoms): 37 s (1,600 k-points) and 69 s (3,200 k-points) on 16 vCPUs (Intel Xeon).", "r²SCAN single point (8 atoms, 720 k-points): 27 s on 16 vCPUs (Intel Xeon).", "Together these used 35 vCPU-minutes."]}}